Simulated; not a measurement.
{"formula": "SiP2", "space_group": "Pa-3", "property": "relaxed structure and ground state", "method": {"name": "PBE", "program": "VASP 6.6.1", "in_general": "The crystal is relaxed with density functional theory in VASP, a plane-wave PAW code, using PBE, a GGA functional, with spin. DFT starts from a learned potential's guess (PET-MAD or PET-OMat) where that lies near the starting structure, and from the starting structure too where the guess goes far. A few collinear magnetic orders are tried wherever a moment survives, and the relaxation keeps the starting symmetry unless such an order lowers it. All this is at 0 K, for perfectly ordered crystals, without zero-point energy, spin–orbit coupling, a Hubbard U or long-range dispersion forces. VASP gives the energies, forces and stresses, and our own optimiser moves the atoms and the cell, with the stress corrected for the finite cutoff."}, "structure": {"cell": {"a": 5.745}, "sites": [["Si", "4a", 0, 0, 0], ["P", "8c", 0.3911, 0.3911, 0.3911]], "relaxed_in": "PBE", "starting_structure": "a measured one from the Crystallography Open Database", "before_relaxation": {"space_group": "Pa-3", "cell": {"a": 5.691}, "sites": [["Si", "4a", 0, 0, 0], ["P", "8c", 0.3906, 0.3906, 0.3906]]}}, "values": {"volume_Å3_per_atom": 15.8, "density_g_per_cm3": 3.15, "formation_energy_eV_per_atom": -0.138, "band_gap_eV": 0.0, "magnetic_order": "none"}, "measured": ["Measured at an unlisted temperature: a = 5.691 Å (Zeitschrift für Kristallographie 167, 1, 1984; COD 8104412). The relaxed volume is 2.9% larger. In the measured cell, the relaxed fractional coordinates put every atom within 0.01 Å of its measured place."], "notes_on_the_results": {"notes": ["Relaxed SiP₂: space group Pa-3, 12 atoms in the primitive cell, 15.80 Å³ per atom, 3.15 g/cm³", "Neighbours: Si has 6 P at 2.41 Å [SiP₆ octahedron, angles 86 to 94°]. P has 1 P at 2.17 Å and 3 Si at 2.41 Å.", "Formation energy: −0.138 eV per atom, from Si (space group Fd-3m) and black P (space group Cmce; measured enthalpies start from red P or else from white P, which lies higher).", "Magnetism: no moments survive from a start with parallel spins.", "Band gap (PBE): none, so it is a metal. Its electrons could fill whole bands, but these overlap the next by at least 0.79 eV. The density of states at the Fermi level, averaged over about 0.1 eV, is 0.14 per eV per atom."]}, "run_times": {"this_calculation": ["VASP, PBE single point, 2 runs (12 atoms): 14 s (32 k-points, spin-polarised, light settings) and 15 s (250 k-points) on 16 vCPUs.", "The learned potential PET-OMat, finite-difference Hessian to precondition DFT's relaxation (12 atoms): 11 s on 4 vCPUs (AMD EPYC).", "VASP, PBE relaxation (12 atoms, 108 k-points, 2 steps): 15 s on 16 vCPUs (Intel Xeon).", "VASP, PBE single point with band energies (12 atoms, 250 k-points, bands at 65 k-points): 35 s on 16 vCPUs (Intel Xeon).", "Together these used 22 vCPU-minutes."]}}